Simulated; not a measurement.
{"formula": "NaV2SbO8", "space_group": "C2/m", "property": "Mössbauer parameters", "of": {"nucleus": "121Sb"}, "method": {"name": "r²SCAN", "program": "dft", "known_error": "In our tests its isomer shifts missed 16 measured ones by 0.5 mm/s on average, and its quadrupole couplings missed 83 measured ones of various elements, three of them Sb's, by 10% in the median."}, "notes": ["The parameters are for atoms at rest. Velocities are for the γ ray of 37.13 keV. The coupling is eQVzz, for the ground level's tabulated quadrupole moment Q of −543 mb (Stone, IAEA, INDC(NDS)-0833, 2021).", "The isomer shift is against InSb, from the density at the nucleus by a straight line that is fitted to the measured shifts of 16 sites. In our tests that line put InSb itself at +0.47 mm/s, and not at zero. How well it ranks similar crystals hasn't been tested.", "Spin–orbit coupling is left out, which can move the gradients at and beside Sb. In our tests it moved some heavy elements' by next to nothing, and Bi's in Bi₂Se₃ by over half.", "Where the asymmetry is near 1, the signs and Vzz's axis say little.", "The remaining notes are on the crystal's structure and ground state.", "In a chromate or an alkali metal's vanadate, the gap in r²SCAN can be too wide, as four were by 15 to 23% in our tests."], "structure": {"cell": {"a": 8.608, "b": 5.671, "c": 6.893, "beta": 90.65}, "sites": [["Na", "2a", 0, 0, 0], ["V", "4i", 0.3602, 0, 0.2736], ["Sb", "2c", 0, 0, 0.5], ["O", "4i", 0.226, 0, 0.4564], ["O", "4i", 0.2772, 0, 0.0648], ["O", "8j", 0.026, 0.2397, 0.7056]], "relaxed_in": "r²SCAN", "starting_structure": "a guess, made by putting other elements into another crystal's structure, and relaxing or resizing it with learned potentials"}, "values": {"sites": {"Sb": {"isomer_shift_mm_per_s": 8.76, "quadrupole_coupling_mm_per_s": 0.78, "Vzz_1e21_V_per_m2": -1.78, "asymmetry": 0.91, "Vzz_axis": "along b"}}}, "ground_state": {"method": "r²SCAN", "program": "dft", "energy_above_hull_meV_per_atom": 0, "magnetic_order": "none"}, "notes_on_the_results": {"notes": ["By Löwdin's projections, Sb's valence shell holds 0.95 s and 1.73 p electrons, of which the p orbital along the axis of Vzz holds 0.58 electrons, and the two across it 0.57 each on average. These counts move charge from anions to cations, so they compare only between sites with like neighbours, and to about 0.03 electron. In our tests an imbalance of under 0.2 electron followed the gradient poorly. In a few test crystals an s electron was worth about −19 mm/s of shift, and a p electron +1."]}, "run_times": {"this_property": ["r²SCAN single point with electric field gradients (12 atoms, 245 k-points): 17 s on 4 vCPUs (AMD EPYC).", "r²SCAN single point (12 atoms, 245 k-points): 26 s on 4 vCPUs (AMD EPYC).", "Together these used 2.9 vCPU-minutes."]}}